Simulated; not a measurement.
{"formula": "Sc4Co2Au", "space_group": "R-3m", "property": "a calculation that gave no result", "of": {"calculation": "a Mössbauer calculation", "settings": {"element": "Au"}}, "method": {"name": "a Mössbauer calculation, for the crystal as relaxed in r²SCAN", "program": "dft"}, "notes": ["The remaining notes are on the crystal's structure and ground state.", "r²SCAN puts the magnetic metals Cr, Fe and Co too low in energy beside many of their compounds, so one that has been made can seem unstable, most of all where that element is among its competing phases.", "r²SCAN can give a metal moments that are too large, or that the real one lacks, and can choose the wrong order."], "caution": "The crystal's structure or ground state is in some doubt; see the notes after the results.", "structure": {"cell": {"a": 4.518, "c": 21.713}, "sites": [["Sc", "6c", 0, 0, 0.1315], ["Sc", "6c", 0, 0, 0.3838], ["Co", "6c", 0, 0, 0.2539], ["Au", "3a", 0, 0, 0]], "relaxed_in": "r²SCAN", "starting_structure": "a guess, made by putting other elements into a known structure and scaling its cell"}, "ground_state": {"method": "r²SCAN", "program": "dft", "energy_above_hull_meV_per_atom": 156, "magnetic_order": "antiferromagnetic"}, "notes_on_the_results": {"notes": ["The electrons settled in another state when they were calculated again.", "The remaining notes are on the crystal's structure and ground state.", "In its magnetic order, a distortion strains the crystal by up to 0.4% and shifts atoms by up to 0.02 Å, which is averaged out in the structure that is given."]}, "run_times": {"this_calculation": ["r²SCAN single point with electric field gradients, 3 runs (14 atoms, spin-polarised, 800 eV cutoff): from 3.8 min (432 k-points) to 14 min (784 k-points) on 16 vCPUs (AMD EPYC), summing to 25 min.", "r²SCAN single point with electric field gradients (14 atoms, 432 k-points, spin-polarised, 800 eV cutoff): 4.9 min on 32 vCPUs (AMD EPYC).", "Together these used 9.3 vCPU-hours."]}}